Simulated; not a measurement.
{"formula": "YAlSe3", "space_group": "Cmc2_1", "property": "effective masses", "method": {"name": "r²SCAN+rVV10 without spin–orbit coupling or phonons, as the bare bands' conductivity masses, averaged over each edge's carriers at 300 K", "program": "The DFT code and BoltzTraP2 26.3.1", "known_error": "In our tests against HSE06 with spin–orbit coupling, r²SCAN's mean masses were 8% off for the electrons of 12 semiconductors and 13% off for the holes of nine, which were mostly too light."}, "notes": ["The layers lie in the ac plane.", "A carrier's mass is the harmonic mean over directions.", "The distance to the next band is the least at one k-point, among the states within 0.1 eV of the edge.", "Coordinates of k are in the reciprocal axes of the conventional cell.", "The remaining notes are on the crystal's structure and ground state.", "The gap in r²SCAN+rVV10 is typically 20 to 30% too narrow, by our tests."], "structure": {"cell": {"a": 3.997, "b": 20.787, "c": 6.602}, "sites": [["Y", "4a", 0, 0.1655, 0], ["Al", "4a", 0, 0.3886, 0.0721], ["Se", "4a", 0, 0.061, 0.7125], ["Se", "4a", 0, 0.283, 0.231], ["Se", "4a", 0, 0.3963, 0.718]], "relaxed_in": "r²SCAN+rVV10", "starting_structure": "a calculated one from the Alexandria database"}, "values": {"electron_mass_mₑ": 0.65, "electron_masses_by_direction_mₑ": {"along a": 0.27, "along c": 1.6, "along b": 5.1}, "electron_mass_within_layers_mₑ": 0.46, "electron_density_of_states_mass_mₑ": 1.3, "effective_density_of_conduction_states_at_300_K_per_cm3": 3.9e+19, "conduction_bottom_at": "zone-boundary point k = (0, 1, 0)", "distance_to_the_next_conduction_band_eV": 0.0, "hole_mass_mₑ": 1.3, "hole_masses_by_direction_mₑ": {"along b": 0.94, "along a": 1.1, "along c": 2.2}, "hole_mass_within_layers_mₑ": 1.5, "hole_density_of_states_mass_mₑ": 1.9, "effective_density_of_valence_states_at_300_K_per_cm3": 6.8e+19, "valence_top_at": "Γ", "distance_to_the_next_valence_band_eV": 0.0}, "ground_state": {"method": "r²SCAN+rVV10", "program": "dft", "energy_above_hull_meV_per_atom": 24, "magnetic_order": "none"}, "notes_on_the_results": {"notes": ["The remaining notes are on the crystal's structure and ground state.", "The crystal's relaxation began in space group Cm with 10 atoms in the primitive cell, and ended within 0.03 Å of the higher symmetry of space group Cmc2_1."]}, "run_times": {"this_property": ["r²SCAN+rVV10 single point with band energies, 5 runs (10 atoms, 36 k-points): from 10 s (bands at 69 k-points) to 22 s (bands at 320 k-points) on 16 vCPUs (AMD EPYC), summing to 70 s.", "BoltzTraP2, band interpolation and Boltzmann transport (10 atoms, 6 bands, 543 irreducible k-points): 6 s on 4 vCPUs (AMD EPYC).", "Together these used 19 vCPU-minutes."]}}